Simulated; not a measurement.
{"formula": "Hf4TiZn3", "space_group": "P4/mmm", "property": "plasma frequency and Fermi velocity", "method": {"name": "r²SCAN", "program": "The DFT code and BoltzTraP2 26.3.1", "known_error": "In our tests on 28 metals, its plasma frequencies missed the measured ones by 13% in the median and were mostly too high, most of all in the magnets Fe and FeSn, at 1.7 and 2.6 times the measured."}, "notes": ["BoltzTraP2 interpolated the bands from 513 irreducible k-points. The sums over the Fermi surface are at 300 K, without spin–orbit coupling. The plasma frequency is Drude's, unscreened. All electrons are taken to have one mean free path λ, which isn't calculated. Correlations that make electrons heavier are left out.", "These are the figures of the magnetic order that is given, and can change much with that order.", "The remaining notes are on the crystal's structure and ground state.", "r²SCAN can give a metal moments that are too large, or that the real one lacks, and can choose the wrong order."], "structure": {"cell": {"a": 3.293, "c": 13.536}, "sites": [["Hf", "2g", 0, 0, 0.1325], ["Hf", "2g", 0, 0, 0.3786], ["Ti", "1c", 0.5, 0.5, 0], ["Zn", "1d", 0.5, 0.5, 0.5], ["Zn", "2h", 0.5, 0.5, 0.2562]], "relaxed_in": "r²SCAN", "starting_structure": "a calculated one from the Alexandria database"}, "values": {"plasma_frequency_eV": 2.34, "rms_fermi_velocity_1e5_m_per_s": 2.4, "resistivity_times_mean_free_path_1e-16_ohm_m2": 24.2, "lowest_plasma_frequency_eV": 1.5, "highest_plasma_frequency_eV": 2.67, "resistivity_times_mean_free_path_along_best_axis_1e-16_ohm_m2": 19.1, "resistivity_times_mean_free_path_along_worst_axis_1e-16_ohm_m2": 52.1}, "ground_state": {"method": "r²SCAN", "program": "dft", "energy_above_hull_meV_per_atom": 47, "magnetic_order": "antiferromagnetic"}, "notes_on_the_results": {"notes": ["The plasma frequency is 2.67 eV in the ab plane and 1.50 along c, with a root mean square of 2.34. On their own k-mesh, these sums have 0.67 states per eV and atom at the Fermi level.", "The resistivity times λ is 19.1 × 10⁻¹⁶ Ω m² in the ab plane and 52.1 along c, with a harmonic mean of 24.2."]}, "run_times": {"this_property": ["r²SCAN single point with band energies, 7 runs (16 atoms, 324 k-points, spin-polarised): from 34 s (bands at 35 k-points) to 2.0 min (bands at 320 k-points) on 16 vCPUs, summing to 10 min.", "BoltzTraP2, band interpolation and Boltzmann transport, 4 runs (16 atoms): from 3 s (20 bands, 35 irreducible k-points) to 6 s (22 bands, 513 irreducible k-points) on 4 vCPUs (Intel Xeon), summing to 17 s.", "Together these used 2.8 vCPU-hours."]}}